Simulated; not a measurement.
{"formula": "CH5NaO6P2", "space_group": "P2_1/c", "property": "Bader charges", "method": {"name": "r²SCAN+rVV10, with Bader's analysis of the density", "program": "our DFT code", "known_error": "In our tests on over 100 crystals, our DFT code's and VASP's mean charges of an element differed by 0.01 e in the median, and by about 0.3 e at most, in perchlorates, where our DFT code's match a calculation with all the electrons."}, "notes": ["Sites are numbered by element in the order of the structure's list, and are given only where an element's atoms differ by 0.05 e or more.", "A Bader charge is not an oxidation state: in a salt it's usually smaller, and in an alloy it also counts how the atoms share the space.", "Our own script averages the atoms' charges, and gives any maximum of the density on a bond between two like atoms of a non-metal or metalloid to those atoms.", "The remaining notes are on the crystal's structure and ground state.", "The gap in r²SCAN+rVV10 is typically 20 to 30% too narrow, by our tests."], "values": {"mean_charges_e": {"Na": 0.9, "H": 0.44, "C": -1.37, "P": 3.68, "O": -1.52}, "charges_of_unlike_sites_e": {"H1": 0.67, "H2": 0.09, "H3": 0.68, "H4": 0.11, "H5": 0.66, "O1": -1.48, "O2": -1.51, "O3": -1.54, "O4": -1.54, "O5": -1.48, "O6": -1.54}, "mean_basin_volumes_Å3": {"Na": 8.1, "H": 3.1, "C": 12.9, "P": 3.4, "O": 17.3}}, "structure": {"cell": {"a": 7.931, "b": 8.024, "c": 11.272, "beta": 123.01}, "sites": [["Na", "2a", 0, 0, 0], ["Na", "2d", 0.5, 0, 0.5], ["H", "4e", 0.0805, 0.2034, 0.352], ["H", "4e", 0.1754, 0.023, 0.5948], ["H", "4e", 0.2768, 0.7364, 0.5036], ["H", "4e", 0.2807, -0.0295, 0.7742], ["H", "4e", 0.3882, 0.544, 0.739], ["C", "4e", 0.213, 0.0721, 0.697], ["P", "4e", 0.0205, 0.6238, 0.8225], ["P", "4e", 0.4035, 0.2298, 0.7453], ["O", "4e", 0.0233, 0.1784, 0.825], ["O", "4e", 0.1154, 0.7277, 0.4279], ["O", "4e", 0.1556, 0.0262, 0.3748], ["O", "4e", 0.308, 0.1155, 0.1583], ["O", "4e", 0.4556, 0.6495, 0.7979], ["O", "4e", 0.478, 0.7442, 0.0957]], "relaxed_in": "r²SCAN+rVV10", "starting_structure": "a measured one from the Crystallography Open Database"}, "ground_state": {"method": "r²SCAN+rVV10", "program": "our DFT code", "energy_above_hull_meV_per_atom": 30, "magnetic_order": "none"}, "notes_on_the_results": {"notes": ["The basins leave out 2% of the cell, where the density is under 0.001 electrons per bohr³."]}, "run_times": {"this_property": ["Our DFT code, r²SCAN+rVV10 single point with Bader charges (60 atoms, 60 k-points): 38 s on 16 vCPUs (AMD EPYC)."]}}